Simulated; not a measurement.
{"formula": "Ca3Pd2Ga9", "space_group": "Immm", "property": "relaxed structure and formation energy", "method": {"name": "r²SCAN", "program": "dft", "known_error": "On alloys and other crystals with few anions or none in our tests, it missed measured formation enthalpies by 0.05 eV per atom and volumes by 1.5% on average. Its competing phases and elements may have used any of our builds. Put on one zero, their energies agreed within 0.13 meV per atom in nine of ten, but about one magnetic run in fifty ended in another state."}, "notes": ["A learned potential took the relaxation's first steps, and DFT finished it. No distortion of lower symmetry was looked for, except any that an order of spins or orbitals brings, so the crystal may be unstable against one.", "The hull is built from a list of measured and predicted phases of these elements, in the same method. Most of those were relaxed by a learned potential and then loosely by DFT, which in a few left the potential's cell as it was.", "In our tests the cohesive energies of 22 transition metals missed by 0.4 eV per atom on average, and a compound carries its elements' errors in proportion.", "The states at the Fermi level are averaged over about 0.1 eV.", "A label such as Ca1 counts that element's sites, in the structure's order.", "The formation energy is relative to fcc Ca, fcc Pd (ferromagnetic in r²SCAN, unlike the real metal; the moments lower that metal by about 10 meV per Pd atom) and α-Ga.", "Our list of phases has no other structure of this formula, so none was compared."], "structure": {"cell": {"a": 4.255, "b": 9.679, "c": 12.514}, "sites": [["Ca", "2a", 0, 0, 0], ["Ca", "4i", 0, 0, 0.301], ["Pd", "4h", 0, 0.1866, 0.5], ["Ga", "2d", 0.5, 0, 0.5], ["Ga", "8l", 0, 0.2807, 0.1354], ["Ga", "8l", 0, 0.3654, 0.3419]], "relaxed_in": "r²SCAN", "before_relaxation": {"source": "a calculated one from the Open Quantum Materials Database", "space_group": "Immm", "cell": {"a": 4.299, "b": 9.76, "c": 12.596}, "sites": [["Ca", "2a", 0, 0, 0], ["Ca", "4i", 0, 0, 0.3007], ["Pd", "4h", 0, 0.1865, 0.5], ["Ga", "2d", 0.5, 0, 0.5], ["Ga", "8l", 0, 0.2811, 0.1354], ["Ga", "8l", 0, 0.3655, 0.3424]]}}, "values": {"formation_energy_eV_per_atom": -0.605, "energy_above_hull_meV_per_atom": 2, "cohesive_energy_eV_per_atom": 3.46, "band_gap_eV": 0.0, "states_at_fermi_level_per_eV_per_atom": 0.27, "unenhanced_sommerfeld_coefficient_mJ_per_K2_per_mol_of_atoms": 0.64, "density_g_per_cm3": 6.19, "volume_Å3_per_atom": 18.41, "magnetic_order": "none", "dimensions_of_bonding": 3, "is_polar": false, "nearest_neighbours_Å": {"Ga–Ga": 2.57, "Pd–Ga": 2.63, "Ca–Ga": 3.07}, "neighbours": {"Ca1": "12 Ga (8 at 3.18 and 4 at 3.20 Å), 4 Pd at 3.71 Å and 2 Ca at 3.77 Å", "Ca2": "14 Ga at 3.07 to 3.57 Å, 2 Pd at 3.08 Å and 1 Ca at 3.77 Å", "Pd": "8 Ga (2 at 2.63, 4 at 2.74 and 2 at 2.79 Å) and 2 Ca at 3.08 Å", "Ga1": "4 Ga at 2.72 Å, 4 Pd at 2.79 Å and 4 Ca at 3.28 Å", "Ga2": "4 Ga (2 at 2.57, 1 at 2.71 and 1 at 2.72 Å), 2 Pd at 2.74 Å and 4 Ca (2 at 3.11, 1 at 3.20 and 1 at 3.42 Å) [1 more Ga at 3.39 Å]", "Ga3": "4 Ga (2 at 2.57, 1 at 2.61 and 1 at 2.71 Å), 1 Pd at 2.63 Å and 4 Ca (2 at 3.07 and 2 at 3.18 Å)"}, "shortest_distances_of_other_pairs_Å": {"Pd–Pd": 3.61}, "lowest_mixture_of_other_formulas": [{"formula": "CaPdGa3", "space_group": "Cmcm", "share_of_atoms": 0.714, "formation_energy_eV_per_atom": -0.653, "structure_is_by_analogy": true}, {"formula": "CaGa4", "space_group": "I4/mmm", "share_of_atoms": 0.179, "formation_energy_eV_per_atom": -0.422, "structure_is_from": "the Materials Project"}, {"formula": "CaGa2", "space_group": "P6_3/mmc", "share_of_atoms": 0.107, "formation_energy_eV_per_atom": -0.601, "structure_is_from": "the Materials Project"}], "energy_above_that_mixture_meV_per_atom": 2}, "notes_on_the_results": {"notes": ["The relaxed crystal is itself among the listed phases, one from OQMD.", "No moments survive from a start with parallel spins."]}, "run_times": {"relaxation_and_ground_state": ["The learned potential PET-MAD, first guess at the structure, which DFT may not use (14 atoms): 13 s on 4 vCPUs (AMD EPYC).", "r²SCAN single point, 2 runs (14 atoms): 8 s (135 k-points, light settings) and 15 s (40 k-points, spin-polarised) on 4 vCPUs (AMD EPYC).", "r²SCAN single point, 2 runs (14 atoms): 6 s (135 k-points, spin-polarised, light settings) and 13 s (375 k-points) on 16 vCPUs (AMD EPYC).", "r²SCAN relaxation, 2 runs (14 atoms): 10 s (135 k-points, 5 steps) and 21 s (375 k-points, 4 steps) on 16 vCPUs (AMD EPYC).", "r²SCAN single point with band energies (14 atoms, 160 k-points, bands at 166 k-points): 13 s on 16 vCPUs (AMD EPYC).", "Together these used 19 vCPU-minutes."]}}